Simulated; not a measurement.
{"formula": "Cu5Si", "space_group": "P4/mmm", "property": "orbital make-up of the electronic states", "method": {"name": "r²SCAN, with Löwdin's projections of the states", "program": "our DFT code", "known_error": "In our tests on 61 crystals, our DFT code and VASP agreed within 0.05 eV on a centre and 1 point on a share nine times in ten, but another choice of orbitals often changes a share by 10 to 60% of itself, and typically moves a centre by 0.1 eV, or by 0.3 for an early metal's d and 0.7 for a metal's p."}, "notes": ["Our DFT code projects the states on free atoms' orbitals, made orthogonal by Löwdin's method, and our own script averages over energy, so counts and shares are approximate.", "A shell's centre is the mean energy of the middle 80% of its filled states, over all its element's atoms, and its marks are the means around their 10% and 90% points. Its count includes its share of the bonds, so a formally empty shell has one too.", "Energies are from the Fermi level, and states are counted down to −12 eV, or −17 for Si 3p. A shell may have gaps between its marks, so its centre is a mean and needn't be a level. Weight in a distant band can pull a mark far out, and the centre too.", "Densities of states are of both spins, and are converged to about 5%, except beside narrow peaks and in dips. Those at the Fermi level are averaged over about 0.1 eV, so beside a steep edge they take in its tail."], "caution": "Some of these results are doubtful; see the notes after them.", "values": {"filled_shells": {"Cu 3d": {"electrons_per_atom": 9.8, "centre_eV": -3.33, "lower_mark_eV": -4.9, "upper_mark_eV": -1.9}, "Si 3p": {"electrons_per_atom": 3.2, "centre_eV": -5.48, "lower_mark_eV": -10.4, "upper_mark_eV": -1.1}}, "states_at_the_fermi_level_per_eV_per_atom": 0.27, "mean_states_per_eV_per_atom_in_ranges_from_the_fermi_level": {"−1.5 to 0 eV": 0.34, "−0.3 to 0 eV": 0.27, "0 to 0.3 eV": 0.28, "0 to 1.5 eV": 0.28}, "shares_at_the_fermi_level_percent": {"Cu 3d": 28, "Si 3p": 14, "the rest": 57}, "states_at_the_fermi_level_per_eV_per_atom_of_its_element": {"Cu 3d": 0.092, "Si 3p": 0.23}}, "structure": {"cell": {"a": 2.559, "c": 10.72}, "sites": [["Cu", "1a", 0, 0, 0], ["Cu", "2g", 0, 0, 0.3327], ["Cu", "2h", 0.5, 0.5, 0.1631], ["Si", "1d", 0.5, 0.5, 0.5]], "relaxed_in": "r²SCAN", "starting_structure": "a calculated one from the Alexandria database"}, "ground_state": {"method": "r²SCAN", "program": "our DFT code", "energy_above_hull_meV_per_atom": 128, "magnetic_order": "none"}, "notes_on_the_results": {"notes": ["Within 1.5 eV of the Fermi level the density of states, per eV and atom and averaged over about 0.1 eV, is highest (0.49) at the lower end of that range. Within 1.5 eV of the Fermi level it is lowest (0.26) at +0.45 eV.", "The rest of the states lies in shells that aren't named, such as most elements' outer s, or in no orbital, as between the atoms. At the Fermi level it is so large that the named shells are a poor description. Most metals' empty p shells aren't projected on, so their neighbours' counts and shares take in part of that weight.", "The remaining notes are on the crystal's structure and ground state.", "Another structure of this formula, one from Alexandria in space group P-62m, lies 113 meV per atom below the crystal."]}, "run_times": {"this_property": ["Our DFT code, r²SCAN single point with density of states (6 atoms, 784 k-points, 4,056-point k-mesh for the density of states): 29 s on 4 vCPUs (AMD EPYC)."]}}